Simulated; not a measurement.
{"formula": "In2SnS", "space_group": "I-42d", "property": "lattice thermal conductivity", "of": {"temperature_K": 600}, "method": {"name": "the phonons' Boltzmann equation with three-phonon, four-phonon and isotope scattering but none by electrons, and wave-like tunnelling between branches, on forces from r²SCAN+rVV10", "program": "The DFT code, phono3py 4.13 and FourPhonon 1.3, with our own scripts for the force constants", "known_error": "In our test of r²SCAN near 300 K on 7 crystals with such strongly damped phonons, it was typically a factor of 1.4 from the measured value, and mostly too low. None of those was a metal or a magnet, or held hydrogen."}, "notes": ["The crystal is taken as perfectly ordered, and any mixing of its elements on one kind of site, as in a solid solution, would usually lower the conductivity, and greatly if their masses differ widely.", "The conductivity is a mean over directions, for the perfect lattice as it is at 0 K, whether or not that survives to this temperature.", "The force constants were fitted to the forces in 140 randomly displaced supercells, without the long-range forces of Born charges, which need a gap.", "The strongest bonds set the cubic forces' share, which says little of a loosely held atom.", "The carriers' medians are weighted by the heat that each mode carries, and that of the free path needn't be the product of the other two. These medians follow whichever modes still carry the heat, so more scattering can raise them.", "Branches are counted from the lowest at each wavevector.", "The phonons' mesh has 1,210 wavevectors, and a listed mode's share of the heat is that of all its equivalent wavevectors together. The modes nearest Γ also stand for the longer waves that the mesh misses, so their shares, and those of the lowest frequencies, depend on the mesh. The four-phonon rates are sampled at random, so the lifetime and share of a mode that is scattered mostly that way can be far off.", "Tunnelling between branches is in the conductivity, and is left out of the shares of the heat and of the medians.", "The grains' walls are taken to scatter every phonon. The values by axis within one grain have the bulk crystal's tunnelling.", "The heat capacity and the diffusivity too are the vibrations' alone.", "The supercells' electrons are smeared by 0.2 eV, which weakens any anomaly that comes from the Fermi surface.", "Wavevectors q are in the reciprocal axes of the conventional cell.", "The values leave out spin–orbit coupling."], "caution": "Some of these results are doubtful; see the notes after them.", "values": {"conductivity_W_per_m_K": 1.8, "conductivity_by_axis_W_per_m_K": {"a": 1.9, "b": 1.9, "c": 1.8}, "isotopically_pure_conductivity_W_per_m_K": 1.8, "conductivity_in_100_nm_grains_W_per_m_K": 1.2, "conductivity_by_axis_within_one_100_nm_grain_W_per_m_K": {"a": 1.2, "b": 1.2, "c": 1.2}, "frequency_below_which_heat_is_carried_in_100_nm_grains_cm-1": {"50%": 33, "90%": 102}, "percent_of_heat_by_the_lowest_three_branches_in_100_nm_grains": 60, "lattice_thermal_diffusivity_mm2_per_s": 1.4, "isochoric_heat_capacity_MJ_per_m3_K": 1.34, "heat_carriers": {"median_free_path_nm": 36, "median_speed_km_per_s": 1.8, "median_lifetime_ps": 23, "percent_of_heat_capacity_that_carries_half_the_heat": 0.83}, "frequency_below_which_heat_is_carried_cm-1": {"50%": 27, "90%": 87}, "percent_of_heat_by_frequency_cm-1": {"0 to 20": 34, "20 to 40": 40, "40 to 60": 9, "60 to 80": 6, "80 to 100": 5, "100 to 120": 4, "over 120": 3}, "percent_of_heat_by_branch": {"1": 27, "2": 27, "3": 19, "4": 2, "5": 2, "6": 3, "7 to 24": 20}, "modes_that_carry_the_most_heat": [{"branch": 3, "at": "q = (1/11, 0, 0)", "equivalent_wavevectors": 4, "frequency_cm-1": 16, "speed_km_per_s": 3.3, "lifetime_ps": 82, "percent_of_heat": 5.3}, {"branch": 2, "at": "q = (1/11, 0, 0)", "equivalent_wavevectors": 4, "frequency_cm-1": 11, "speed_km_per_s": 2.1, "lifetime_ps": 170, "percent_of_heat": 4.5}, {"branch": 3, "at": "q = (1/11, 1/11, 0)", "equivalent_wavevectors": 4, "frequency_cm-1": 26, "speed_km_per_s": 3.6, "lifetime_ps": 49, "percent_of_heat": 3.2}, {"branch": 3, "at": "q = (1/11, 0, 1/5)", "equivalent_wavevectors": 8, "frequency_cm-1": 27, "speed_km_per_s": 3.5, "lifetime_ps": 24, "percent_of_heat": 3.1}, {"branch": 1, "at": "q = (1/11, 0, 0)", "equivalent_wavevectors": 4, "frequency_cm-1": 10, "speed_km_per_s": 2.1, "lifetime_ps": 120, "percent_of_heat": 2.9}, {"branch": 3, "at": "q = (0, 0, 1/5)", "equivalent_wavevectors": 2, "frequency_cm-1": 18, "speed_km_per_s": 3.5, "lifetime_ps": 74, "percent_of_heat": 2.9}, {"branch": 1, "at": "q = (1/11, 0, 1/5)", "equivalent_wavevectors": 8, "frequency_cm-1": 10, "speed_km_per_s": 1.4, "lifetime_ps": 120, "percent_of_heat": 2.6}, {"branch": 2, "at": "q = (1/11, 0, 1/5)", "equivalent_wavevectors": 8, "frequency_cm-1": 16, "speed_km_per_s": 2.1, "lifetime_ps": 53, "percent_of_heat": 2.5}], "heat_capacity_weighted_anharmonic_linewidth_percent_of_frequency": 4.6, "that_linewidth_without_four_phonon_scattering_percent": 2.7, "cubic_forces_at_classical_thermal_displacements_percent_of_harmonic": 30, "four_phonon_percent_of_heat_carrying_phonons_scattering": 33, "tunnelling_percent_of_conductivity": 6}, "structure": {"cell": {"a": 6.196, "c": 12.726}, "sites": [["In", "8d", 0.2672, 0.25, 0.125], ["Sn", "4a", 0, 0, 0], ["S", "4b", 0, 0, 0.5]], "relaxed_in": "r²SCAN+rVV10", "starting_structure": "a calculated one from the Alexandria database"}, "ground_state": {"method": "r²SCAN+rVV10", "program": "dft", "energy_above_hull_meV_per_atom": 80, "magnetic_order": "none"}, "notes_on_the_results": {"notes": ["In r²SCAN+rVV10 the crystal has no gap, or one of under 0.1 eV. Heat that electrons carry, which is most of a good metal's, is left out, and so is their scattering of phonons. In our test, InAs, InSb and black phosphorus, whose calculated gaps are under 0.1 eV, came within 13% of their measured conductivities. Cu, TiC and θ-TaN came within 15% of the lattice's part in published calculations that have that scattering, but W was 4 times as high. Al was about 2 to 3.5 times as high as published even without it. TiN, HfN, TaC and NbC, which were checked for their high values, were 4 to 9 times as high as published lattice parts.", "The conductivity would be 59% higher without four-phonon scattering, and unchanged in the relaxation-time approximation.", "Our own correction for the longest sound waves, which phono3py's mesh samples poorly, gives 13% of the conductivity.", "Tunnelling isn't calculated again for the mean values without four-phonon scattering, with one isotope of each element and in grains, but is held at 0.11 W/(m K).", "By the fitted force constants, the lowest optical mode at Γ is 40 cm⁻¹, moving the atoms mostly perpendicular to c, with 59% of its kinetic energy on In and 39% on Sn; and the lowest mode of the waves that double the cell, at q = (1/2, 1/2, 0), is 31 cm⁻¹, with 58% of its kinetic energy on In and 37% on Sn. Under 40 cm⁻¹ the fit can be off by tens of cm⁻¹, and can hide a weak instability.", "At 600 K its phonons are strongly damped. Heat then also shifts their frequencies, which is left out, and can change the value by a third or more.", "A separate calculation of its harmonic spectrum, by frozen waves, found no imaginary mode at its own wavevectors.", "The remaining notes are on the crystal's structure and ground state.", "The ground state's bands, in r²SCAN+rVV10, touch or overlap only slightly, and that functional can close a real gap."]}, "run_times": {"this_property": ["Drawing of randomly displaced supercells: 2 s on 4 vCPUs (AMD EPYC).", "r²SCAN+rVV10 single point, 144 runs: from 13 s (32 atoms, 16 k-points) to 74 s (40 atoms, 32 k-points) on 16 vCPUs (AMD EPYC), summing to 65 min.", "phono3py and FourPhonon, phonon Boltzmann transport with three-phonon scattering and randomly sampled four-phonon processes, after a fit of force constants to given forces (8 atoms, 1,210 three-phonon q-points): 2.5 min on 16 vCPUs (AMD EPYC).", "Together these used 18 vCPU-hours."]}}